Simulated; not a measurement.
{"formula": "CaRuSi3", "space_group": "I4mm", "property": "optical response and colour of a metal", "method": {"name": "r²SCAN", "program": "dft", "known_error": "In our tests on 21 metals, its reflectance near 633 nm missed the measured one by 4 percentage points in the median, but by 19 to 28 in copper, TiN and AuAl₂, and in an earlier test by 38 in VN."}, "notes": ["The spectrum is that of independent particles, without local fields or spin–orbit coupling. The free electrons' damping isn't calculated, but taken as 0.1 eV. The transitions between bands are smeared by 0.1 eV, and their lifetimes, which would smooth peaks and dips, are left out.", "A reflectance is a flat surface's at normal incidence, and the colour is that of its mirror reflection in daylight. They and ε are means over polarisations. The film is free-standing and has that mean ε, and the sunlight is AM1.5G. The sphere is far smaller than the wavelength, and a value for a range is a mean over photon energy.", "The lowest plasmon is taken as the first energy at which ε₁ rises through zero with an ε₂ under 2, or under 5 if that zero is sharp. The strongest peak of energy loss can lie far higher. Over 8 eV ε₁ often grazes zero, so the plasmon can be many eV wide, and another zero could have counted. Its energy hasn't been tested against measurement."], "structure": {"cell": {"a": 4.114, "c": 10.134}, "sites": [["Ca", "2a", 0, 0, 0], ["Ru", "2a", 0, 0, 0.3487], ["Si", "2a", 0, 0, 0.5845], ["Si", "4b", 0, 0.5, 0.2369]], "relaxed_in": "r²SCAN", "starting_structure": "a calculated one from the Alexandria database"}, "values": {"unscreened_plasma_energy_of_free_electrons_eV": 4.56, "least_unscreened_plasma_energy_over_polarisations_eV": 4.0, "polarisation_of_plasmon_and_onset": "across c", "lowest_plasmon_eV": 17.25, "interband_onset_eV": null, "reflectance_percent": {"450 nm": 50, "550 nm": 58, "633 nm": 63, "650 nm": 65}, "permittivity_at_633_nm": {"ε1": -9.1, "ε2": 18}, "interband_ε2": {"0.5 eV": 93, "0.75 eV": 69, "1 eV": 37, "1.25 eV": 26, "1.5 eV": 26, "2 eV": 17, "3 eV": 10, "5 eV": 7.9}, "plasmonic_quality_−ε1/ε2_at_633_nm": 0.52, "colour_CIELAB": {"L*": 81, "a*": 1, "b*": 8, "C*": 8}, "sunlight_absorbed_by_an_opaque_piece_percent": 37, "daylight_through_a_10_nm_film_percent": 28, "width_of_hyperbolic_range_eV": 0.0, "absorption_of_a_small_sphere_in_water_um2_per_um3": {"400 to 700 nm": 20, "700 to 1350 nm": 4.7}, "mean_interband_ε2_from_800_to_2500_nm": 50}, "ground_state": {"method": "r²SCAN", "program": "dft", "energy_above_hull_meV_per_atom": 92, "magnetic_order": "none"}, "notes_on_the_results": {"notes": ["The free electrons' plasma energy is 4.56 eV (4.8 across c and 4.0 along c). The plasmon is given for light polarised across c, where the crystal conducts best. That polarisation's ε₁ first rises through zero at 0.45 eV, but with an ε₂ of 108 that is too damped to count as a plasmon. The lowest zero that is sharp, or has little loss, is the plasmon at 17.25 eV.", "Up to 8 eV, the mean ε₂ of the transitions between bands has local peaks of 111 at 0.6 eV and 10 at 4.2 eV. For light polarised across c, the ε₂ of the transitions between bands is already over 1 at 0.3 eV, the lowest energy that is looked at, so no onset is given. A clear window, in which it stays under 1 just above the plasmon, is looked for only where the plasmon lies under 5 eV.", "At 633 nm, depending on the polarisation, it reflects 66% across c and 58% along c, a contrast of 8 points.", "Between 0.5 and 5 eV, a small sphere of it in water absorbs with its most prominent peak at 3.44 eV, where its cross-section for each volume is 39 μm² per μm³ and ε is −1.2 + 8.1i for the polarisation that absorbs most. By 5 eV that cross-section has risen further, to 55. The sphere's plasmon needs ε₁ near −3.5 and a small ε₂.", "From 4.27 eV to 5.53 eV, ε₁ is negative for one polarisation and positive for another, and that is the widest of several such stretches. But to count as hyperbolic it has to be larger in size than ε₂ in both, and no such range is 0.05 eV wide. Within that stretch it comes nearest at 4.81 eV, where ε is −1.1 + 8.1i across c and 1.1 + 8.1i along c."]}, "run_times": {"this_property": ["r²SCAN single point with independent-particle optics (5 atoms, 864 k-points, 56 bands, k·p interpolation between the k-points): 40 s on 4 vCPUs (AMD EPYC)."]}}